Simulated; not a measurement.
{"formula": "SnF2", "space_group": "P2_12_12_1", "property": "phonon spectrum", "method": {"name": "harmonic phonons by finite displacements in r²SCAN", "program": "Our DFT code for the forces and phonopy 4.13 for the interpolation, with our own scripts for the force constants and sums", "known_error": "In our tests of r²SCAN, 11 of 136 crystals with a measured structure had an imaginary mode, and in 7 crystals whose lowest mode was at 20i to 73i cm⁻¹, VASP's lay within 9 cm⁻¹ of it."}, "notes": ["The LO–TO splitting is from Born charges and ε∞ found by perturbation theory in our DFT code with r²SCAN.", "The optical frequencies at Γ are without the shift of the longitudinal modes.", "The zone's boundary is listed only where a wave doubles the cell.", "A negative frequency is an imaginary one.", "Wavevectors q are in the reciprocal axes of the conventional cell.", "The values leave out spin–orbit coupling.", "The remaining notes are on the crystal's structure and ground state.", "A real form can lie above another if it is made at high pressure or temperature. DFT can also misrank two forms, as r²SCAN puts rutile above anatase, and hcp Co above bcc.", "The gap of a halide in r²SCAN is typically 25 to 35% too narrow, by our tests."], "caution": "Some of these results are doubtful; see the notes after them.", "values": {"has_imaginary_modes": null, "highest_frequency_cm-1": 511, "optical_frequencies_at_gamma_cm-1": [37, 43, 43, 46, 73, 86, 93, 95, 95, 98, 120, 124, 129, 142, 159, 165, 169, 179, 184, 192, 193, 212, 213, 215, 217, 341, 350, 369, 369, 371, 446, 446, 454], "highest_longitudinal_frequency_at_gamma_cm-1": 511, "frequencies_at_zone_boundary_cm-1": {"q = (0, 0, 1/2)": [19, 19, 25, 25, 32, 32, 77, 77, 80, 80, 95, 95, 113, 113, 134, 134, 137, 137, 171, 171, 187, 187, 203, 203, 210, 210, 227, 227, 353, 353, 372, 372, 444, 444, 459, 459], "q = (0, 1/2, 0)": [32, 32, 43, 43, 48, 48, 71, 71, 83, 83, 104, 104, 120, 120, 127, 127, 151, 151, 174, 174, 186, 186, 198, 198, 219, 219, 232, 232, 357, 357, 363, 363, 399, 399, 481, 481], "q = (1/2, 0, 0)": [34, 34, 41, 41, 47, 47, 71, 71, 86, 86, 108, 108, 111, 111, 119, 119, 152, 152, 177, 177, 184, 184, 201, 201, 212, 212, 226, 226, 357, 357, 362, 362, 396, 396, 482, 482], "q = (1/2, 0, 1/2)": [37, 37, 45, 45, 56, 56, 59, 59, 89, 89, 108, 108, 119, 119, 125, 125, 164, 164, 167, 167, 177, 177, 199, 199, 214, 214, 221, 221, 355, 355, 359, 359, 401, 401, 480, 480], "q = (0, 1/2, 1/2)": [37, 37, 45, 45, 57, 57, 61, 61, 85, 85, 105, 105, 123, 123, 133, 133, 162, 162, 165, 165, 181, 181, 200, 200, 221, 221, 221, 221, 356, 356, 359, 359, 403, 403, 479, 479], "q = (1/2, 1/2, 0)": [44, 44, 45, 45, 57, 57, 65, 65, 100, 100, 114, 114, 130, 130, 143, 143, 155, 155, 159, 159, 176, 176, 177, 177, 220, 220, 243, 243, 339, 339, 372, 372, 428, 428, 435, 435], "q = (1/2, 1/2, 1/2)": [48, 48, 48, 48, 59, 59, 59, 59, 108, 108, 108, 108, 136, 136, 136, 136, 154, 154, 154, 154, 183, 183, 183, 183, 228, 228, 228, 228, 357, 357, 357, 357, 432, 432, 432, 432]}, "dispersion_cm-1": {"(ζ, 0, 0)": {"ζ = 0": [0, 0, 0, 37, 43, 43, 47, 73, 86, 93, 95, 98, 98, 120, 124, 142, 144, 159, 165, 177, 179, 192, 193, 193, 213, 215, 217, 253, 341, 350, 369, 371, 411, 446, 446, 511], "ζ = 1/12*": [-10, 10, 12, 38, 42, 45, 48, 73, 87, 90, 94, 96, 100, 120, 127, 141, 142, 161, 166, 177, 178, 193, 193, 194, 213, 216, 218, 252, 341, 350, 369, 370, 410, 436, 454, 509], "ζ = 1/4*": [20, 22, 30, 37, 43, 50, 56, 77, 81, 89, 93, 95, 102, 120, 131, 136, 140, 164, 168, 173, 179, 191, 194, 195, 214, 219, 220, 243, 345, 352, 367, 367, 405, 415, 467, 498], "ζ = 1/2": [34, 34, 41, 41, 47, 47, 71, 71, 86, 86, 108, 108, 111, 111, 119, 119, 152, 152, 177, 177, 184, 184, 201, 201, 212, 212, 226, 226, 357, 357, 362, 362, 396, 396, 482, 482]}, "(0, ζ, 0)": {"ζ = 0": [0, 0, 0, 37, 43, 46, 46, 73, 86, 93, 95, 95, 101, 124, 129, 133, 142, 159, 169, 179, 182, 184, 192, 193, 212, 213, 217, 267, 341, 350, 369, 371, 412, 446, 454, 502], "ζ = 1/4*": [20, 24, 38, 42, 43, 54, 56, 77, 82, 90, 95, 99, 99, 122, 130, 140, 143, 164, 165, 178, 179, 187, 189, 200, 215, 220, 222, 256, 346, 354, 366, 367, 407, 420, 467, 494], "ζ = 1/2": [32, 32, 43, 43, 48, 48, 71, 71, 83, 83, 104, 104, 120, 120, 127, 127, 151, 151, 174, 174, 186, 186, 198, 198, 219, 219, 232, 232, 357, 357, 363, 363, 399, 399, 481, 481]}, "(0, 0, ζ)": {"ζ = 0": [0, 0, 0, 37, 43, 46, 56, 73, 86, 93, 95, 95, 98, 120, 124, 129, 143, 159, 165, 169, 179, 184, 193, 212, 213, 215, 217, 237, 341, 369, 369, 371, 444, 446, 454, 462], "ζ = 1/4*": [-7, 13, 19, 28, 34, 48, 65, 73, 84, 89, 93, 98, 101, 119, 128, 130, 139, 151, 163, 174, 180, 192, 192, 209, 210, 215, 220, 234, 344, 363, 372, 372, 444, 445, 456, 461], "ζ = 7/24*": [-8, 16, 21, 28, 33, 45, 68, 74, 83, 88, 93, 98, 103, 119, 129, 130, 138, 148, 165, 174, 181, 192, 194, 208, 209, 214, 221, 233, 346, 361, 372, 372, 444, 445, 456, 461], "ζ = 1/2": [19, 19, 25, 25, 32, 32, 77, 77, 80, 80, 95, 95, 113, 113, 134, 134, 137, 137, 171, 171, 187, 187, 203, 203, 210, 210, 227, 227, 353, 353, 372, 372, 444, 444, 459, 459]}}, "density_of_states": {"bin_width_cm-1": 40, "percent_of_modes": [7, 15, 14, 12, 17, 10, 1, 0, 6, 5, 5, 4, 1], "percent_imaginary": "<0.1"}, "mean_frequency_cm-1": null, "zero_point_energy_meV_per_atom": null, "vibrational_entropy_J_per_K_mol_atoms": null, "isochoric_heat_capacity_J_per_K_mol_atoms": null}, "structure": {"cell": {"a": 4.943, "b": 5.164, "c": 8.584}, "sites": [["Sn", "4a", 0.2446, -0.0005, 0.3773], ["F", "4a", 0.0437, 0.6252, 0.4698], ["F", "4a", 0.1039, 0.2637, 0.7159]], "relaxed_in": "r²SCAN", "starting_structure": "a calculated one from the Materials Project"}, "ground_state": {"method": "r²SCAN", "program": "our DFT code", "energy_above_hull_meV_per_atom": 8, "magnetic_order": "none"}, "notes_on_the_results": {"notes": ["The force constants are from frozen waves at 10 distinct wavevectors, on a superlattice that is at least 14 Å across. One more wave was calculated, where the interpolation was imaginary. One further wave was calculated apart, and the interpolation doesn't use it.", "It isn't settled whether any mode is imaginary. The lowest calculated mode is 7i cm⁻¹ at q = (0, 0, 1/3). That mode's stiffness is within the calculation's noise of zero. It has 59% of its kinetic energy on F and 41% on Sn. F moves furthest.", "The sums over the modes don't count as values, since they need every mode to be real, which is in doubt. With every imaginary mode taken as a real one of the same size, the sums over the zone give a mean frequency of 188 cm⁻¹, a zero-point energy of 34.9 meV per atom, and at 298 K an entropy of 35.4 and a heat capacity of 22.8 J/(K·mol of atoms). The lowest gap in the spectrum runs from 267 to 339 cm⁻¹.", "The dispersion's lines are in the reciprocal axes of the conventional cell, and run from Γ up to the wave that doubles the primitive cell. A point with * is interpolated, which is least sure for the lowest branches, and can make a real mode imaginary. At ζ = 0 the longitudinal modes have their shift for that direction. A mode with * that lies below the lowest calculated one may be the interpolation's own error. Here the interpolation may well make the lowest modes too soft.", "The remaining notes are on the crystal's structure and ground state.", "The crystal lies 8 meV per atom above another structure of this formula, one from our own calculations in space group Pbcn."]}, "run_times": {"this_property": ["Our DFT code, r²SCAN single point, 20 runs (12 atoms): from 11 s to 17 s (both of those: 64 k-points) on 4 vCPUs (AMD EPYC), summing to 4.9 min.", "Our DFT code, r²SCAN single point, 81 runs: from 9 s (24 atoms, 32 k-points) to 31 s (36 atoms, 25 k-points) on 16 vCPUs (AMD EPYC), summing to 19 min.", "Our DFT code, r²SCAN single point, 45 runs: from 11 s (48 atoms, 16 k-points) to 55 s (96 atoms, 15 k-points) on 16 vCPUs, summing to 17 min.", "Our DFT code, r²SCAN single point (12 atoms, 120 k-points): 33 s on 4 vCPUs (Intel Xeon).", "Our DFT code, r²SCAN DFPT permittivity and Born charges with their ground state (12 atoms, 48 k-points, further k-points of its own for the field's response): 10 s on 16 vCPUs (AMD EPYC).", "phonopy, phonon spectrum and thermal properties from given force constants (12 atoms): 4 s on 4 vCPUs (AMD EPYC).", "phonopy, phonon density of states from given force constants (12 atoms): 2 s on 4 vCPUs (AMD EPYC).", "phonopy, phonon dispersion from given force constants (12 atoms): 2 s on 4 vCPUs (AMD EPYC).", "Together these used 10 vCPU-hours."]}}